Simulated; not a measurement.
{"material": "amorphous SiSnO₄ on 4H-SiC", "family": "amorphous insulators on GaN and silicon carbide", "design": {"channel": "4H-SiC", "host": "Si", "guest": "Sn", "share": 0.5, "nitrogen": 0}, "what": "one cell of amorphous SiSnO₄", "formula": "Sn19O76Si19", "method": "Quenched from the melt with the learned potential PET-MAD, which also gave the vibrations, and relaxed with its cell in r²SCAN (our DFT code). The gap with vibrations is from one snapshot, so its difference from the gap at rest is noisy. A gap is at Γ. It passes over one filled level for every 20 anions, and up to as many empty ones that are spread over fewer than ten atoms. The optical permittivity is from r²SCAN in VASP.", "check_against_measurements": {"summary": "Barriers for holes were compared with 18 photoemission values from three groups, mostly of simple oxides on GaN. A change of insulator within one group's values was 0.63 eV off, against 1.03 eV for predicting no change, but among the metal oxides alone it was hardly better than predicting no change. Barriers for electrons failed the same check (1.6 eV off, no better than no change), and oxynitrides, the interface's own dipole and the other properties are unchecked.", "properties": {"barrier for holes": {"bar": "missed, with an error in a change of 0.63 eV, where 0.5 was allowed and predicting no change gives 1.03", "least_change_taken_as_resolved": "0.65 eV"}}, "failed": {"barrier for electrons": "an error in a change of 1.63 eV, against a bar of 0.50 and 1.60 for predicting no change"}}, "known_limit": "Against 12 measured cases on GaN and SiC, ten of this method's conduction edges were within about 0.8 eV, as often high as low. MgO's was about 3 eV too low, and that of an oxide of Al and Ti 1.5 eV too high. So a change in the barrier for electrons between insulators was no better than predicting none.", "caveats": ["By our own rule, a cell is partly crystallised if its cations' strongest Bragg peak is over half a perfect crystal's. Glassy ones have 0.15 to 0.4 of it, and some lie between.", "The hybrid's gaps of these glasses can miss those of real films by about 2 eV either way. Silica's is 9.9 eV against a measured 8.9 (Afanas'ev and Stesmans, 2000), and MgO's barriers on GaN are 2.3 eV for holes and 0.1 for electrons, against a measured 1.2 and 2.8 (Supardan and colleagues, 2019)."], "quench_ps": 14.7, "partly_crystallised": false, "density_g_cm3": 3.795, "optical_permittivity_zz": 2.739, "gap_ev": {"r2scan": 2.57, "hse06": 3.688, "dielectric_dependent_pbe0": 5.614, "dielectric_dependent_pbe0_with_vibrations": 5.516}, "cations": {"Si": {"anions_around": 4.0, "median_bond_angstrom": 1.624}, "Sn": {"anions_around": 5.316, "median_bond_angstrom": 2.045}}, "largest_force_left_ev_angstrom": 0.046, "structure_from_learned_potential": {"lattice_angstrom": [[12.305, 0.0, 0.0], [0.0, 12.305, 0.0], [0.0, 0.0, 12.305]], "sites_fractional": [["Sn", 0.7716, 0.5401, 0.3633], ["Si", 0.6626, 0.6803, 0.0329], ["Si", 0.7933, 0.2409, 0.9651], ["Si", 0.8246, 0.3888, 0.5584], ["Sn", 0.5451, 0.1292, 0.8735], ["O", 0.5388, 0.1828, 0.1998], ["O", 0.0648, 0.3061, 0.802], ["O", 0.4491, 0.9996, 0.8117], ["Sn", 0.0579, 0.5386, 0.0241], ["O", 0.4292, 0.8156, 0.9971], ["O", 0.6613, 0.8495, 0.366], ["O", 0.2694, 0.4941, 0.5067], ["Si", 0.8345, 0.3877, 0.1659], ["O", 0.7046, 0.6346, 0.7444], ["O", 0.3803, 0.4246, 0.1291], ["O", 0.0325, 0.0092, 0.0881], ["O", 0.4658, 0.7478, 0.3293], ["O", 0.2334, 0.9845, 0.7503], ["O", 0.156, 0.6029, 0.6541], ["Si", 0.7056, 0.5385, 0.8356], ["O", 0.2913, 0.6924, 0.443], ["Sn", 0.4449, 0.768, 0.1665], ["Si", 0.7468, 0.8761, 0.4638], ["Si", 0.5661, 0.9354, 0.3329], ["O", 0.994, 0.6692, 0.0981], ["O", 0.9864, 0.0193, 0.8762], ["O", 0.6614, 0.7929, 0.9631], ["O", 0.3863, 0.0525, 0.6126], ["O", 0.8682, 0.1396, 0.0044], ["Si", 0.2968, 0.523, 0.1624], ["O", 0.1365, 0.0141, 0.2803], ["Sn", 0.9441, 0.4146, 0.8042], ["Sn", 0.7491, 0.9967, 0.6775], ["O", 0.4963, 0.7495, 0.7697], ["O", 0.2789, 0.1264, 0.3998], ["O", 0.7408, 0.4439, 0.2396], ["O", 0.5287, 0.7274, 0.5274], ["Sn", 0.6314, 0.7407, 0.6582], ["O", 0.7128, 0.2404, 0.3269], ["Sn", 0.275, 0.7596, 0.9985], ["O", 0.5725, 0.6819, 0.1283], ["Sn", 0.1122, 0.9343, 0.835], ["O", 0.3451, 0.639, 0.1086], ["Sn", 0.3756, 0.3352, 0.9995], ["Sn", 0.6886, 0.285, 0.754], ["O", 0.2855, 0.741, 0.8192], ["O", 0.2257, 0.3303, 0.9529], ["O", 0.5087, 0.9224, 0.207], ["O", 0.1886, 0.8988, 0.975], ["Sn", 0.1849, 0.9725, 0.135], ["Sn", 0.9416, 0.0247, 0.4839], ["O", 0.6358, 0.0445, 0.3181], ["O", 0.5315, 0.2345, 0.7497], ["O", 0.6657, 0.2243, 0.9354], ["O", 0.3514, 0.8257, 0.6329], ["O", 0.7502, 0.7835, 0.5584], ["Si", 0.8426, 0.2494, 0.3504], ["O", 0.3678, 0.6089, 0.6675], ["O", 0.4476, 0.1892, 0.9953], ["O", 0.5248, 0.2009, 0.4166], ["O", 0.1776, 0.4965, 0.1197], ["O", 0.7429, 0.2956, 0.605], ["O", 0.4573, 0.5547, 0.4214], ["O", 0.9153, 0.4187, 0.6467], ["O", 0.7653, 0.5011, 0.5161], ["O", 0.2919, 0.534, 0.2927], ["O", 0.8349, 0.2851, 0.8437], ["O", 0.8916, 0.1356, 0.385], ["Si", 0.5328, 0.6608, 0.4094], ["Sn", 0.3961, 0.1641, 0.4987], ["Si", 0.602, 0.1714, 0.3163], ["O", 0.9016, 0.0225, 0.6407], ["O", 0.2635, 0.4276, 0.7146], ["O", 0.8291, 0.5089, 0.8668], ["O", 0.6915, 0.1099, 0.7701], ["O", 0.2425, 0.9122, 0.4313], ["O", 0.3268, 0.1727, 0.7868], ["Si", 0.3725, 0.73, 0.7176], ["Sn", 0.1265, 0.6652, 0.7954], ["Si", 0.3248, 0.5694, 0.4145], ["Sn", 0.3675, 0.8298, 0.4735], ["O", 0.9098, 0.4928, 0.1307], ["O", 0.779, 0.6675, 0.0942], ["O", 0.8767, 0.6346, 0.2878], ["O", 0.6543, 0.883, 0.7485], ["O", 0.8972, 0.2974, 0.2386], ["O", 0.0174, 0.3837, 0.9846], ["O", 0.2814, 0.8317, 0.1526], ["O", 0.0507, 0.8026, 0.7762], ["O", 0.4715, 0.9467, 0.4234], ["O", 0.702, 0.9864, 0.5259], ["Si", 0.1036, 0.2974, 0.9275], ["Si", 0.2637, 0.5288, 0.6337], ["Si", 0.9899, 0.086, 0.9915], ["Sn", 0.4695, 0.0675, 0.1136], ["O", 0.8702, 0.8962, 0.4226], ["O", 0.39, 0.2995, 0.5775], ["O", 0.6458, 0.5803, 0.9474], ["O", 0.0826, 0.1789, 0.9798], ["O", 0.7903, 0.3335, 0.0566], ["O", 0.0951, 0.0525, 0.4875], ["O", 0.6482, 0.6346, 0.3637], ["Si", 0.8852, 0.6253, 0.1566], ["Si", 0.1914, 0.0267, 0.399], ["O", 0.0356, 0.5451, 0.8535], ["O", 0.1648, 0.6533, 0.9568], ["Si", 0.3441, 0.0522, 0.7364], ["O", 0.8702, 0.3422, 0.4415], ["Sn", 0.3798, 0.3185, 0.7347], ["Sn", 0.5434, 0.8673, 0.8868], ["O", 0.3124, 0.0673, 0.1184], ["O", 0.4334, 0.3938, 0.8671], ["O", 0.5643, 0.0075, 0.9858], ["O", 0.6454, 0.4351, 0.7822]]}, "structure_after_r2scan": {"lattice_angstrom": [[11.561, 0.296, -0.454], [0.296, 12.731, -0.132], [-0.454, -0.132, 11.931]], "sites_fractional": [["Sn", 0.7856, 0.5385, 0.3744], ["Si", 0.6787, 0.6827, 0.0392], ["Si", 0.7701, 0.2561, 0.9593], ["Si", 0.8372, 0.3692, 0.5617], ["Sn", 0.5151, 0.1408, 0.8587], ["O", 0.5, 0.1824, 0.2306], ["O", 0.134, 0.2991, 0.8179], ["O", 0.4472, 0.9877, 0.8037], ["Sn", 0.0823, 0.5379, 0.0006], ["O", 0.433, 0.8291, 0.9927], ["O", 0.6849, 0.8639, 0.3775], ["O", 0.2768, 0.5071, 0.4869], ["Si", 0.8275, 0.3776, 0.1778], ["O", 0.7146, 0.6299, 0.7418], ["O", 0.4352, 0.4418, 0.1353], ["O", 0.0049, 0.0047, 0.0714], ["O", 0.47, 0.7576, 0.3275], ["O", 0.2033, 0.99, 0.7399], ["O", 0.1468, 0.6269, 0.623], ["Si", 0.7032, 0.5414, 0.8359], ["O", 0.2879, 0.7005, 0.4283], ["Sn", 0.4536, 0.784, 0.1618], ["Si", 0.7807, 0.87, 0.4843], ["Si", 0.5742, 0.9451, 0.3519], ["O", 0.0307, 0.6248, 0.1243], ["O", 0.9181, 0.0066, 0.8653], ["O", 0.6817, 0.7944, 0.9755], ["O", 0.3625, 0.0473, 0.6078], ["O", 0.8272, 0.1449, 0.0052], ["Si", 0.3354, 0.5375, 0.1422], ["O", 0.1286, 0.0446, 0.2541], ["Sn", 0.9458, 0.404, 0.8149], ["Sn", 0.7869, 0.003, 0.7205], ["O", 0.5051, 0.7641, 0.7688], ["O", 0.2973, 0.1216, 0.3824], ["O", 0.7361, 0.4398, 0.255], ["O", 0.5337, 0.7348, 0.5332], ["Sn", 0.6495, 0.7534, 0.6691], ["O", 0.6965, 0.2454, 0.3437], ["Sn", 0.2689, 0.7746, 0.9785], ["O", 0.5928, 0.6956, 0.1391], ["Sn", 0.0663, 0.9387, 0.7986], ["O", 0.3612, 0.6529, 0.0924], ["Sn", 0.3727, 0.3337, 0.0302], ["Sn", 0.6565, 0.2925, 0.7387], ["O", 0.2804, 0.7411, 0.8082], ["O", 0.2236, 0.2666, 0.0393], ["O", 0.5156, 0.9329, 0.2164], ["O", 0.1606, 0.9041, 0.9478], ["Sn", 0.1739, 0.9758, 0.1155], ["Sn", 0.9596, 0.0183, 0.4951], ["O", 0.6282, 0.0583, 0.3558], ["O", 0.4965, 0.2387, 0.7174], ["O", 0.6359, 0.2528, 0.9089], ["O", 0.3342, 0.8315, 0.6256], ["O", 0.7747, 0.7761, 0.5717], ["Si", 0.837, 0.2317, 0.3567], ["O", 0.3747, 0.6211, 0.6564], ["O", 0.46, 0.1961, 0.0109], ["O", 0.5158, 0.2201, 0.4568], ["O", 0.237, 0.4853, 0.0547], ["O", 0.7399, 0.2956, 0.6035], ["O", 0.4708, 0.5673, 0.4083], ["O", 0.9438, 0.3829, 0.6554], ["O", 0.7866, 0.4861, 0.5243], ["O", 0.2907, 0.5496, 0.2667], ["O", 0.8313, 0.2876, 0.8445], ["O", 0.8779, 0.1142, 0.3891], ["Si", 0.544, 0.6719, 0.4116], ["Sn", 0.3779, 0.1732, 0.5204], ["Si", 0.5817, 0.1796, 0.3482], ["O", 0.956, 0.0113, 0.6657], ["O", 0.2535, 0.4605, 0.7052], ["O", 0.8354, 0.5057, 0.8803], ["O", 0.6806, 0.1175, 0.7616], ["O", 0.2444, 0.9146, 0.3804], ["O", 0.3302, 0.1532, 0.8035], ["Si", 0.3741, 0.7385, 0.7098], ["Sn", 0.1105, 0.6688, 0.7731], ["Si", 0.328, 0.5824, 0.3965], ["Sn", 0.3645, 0.8343, 0.4653], ["O", 0.922, 0.4629, 0.1543], ["O", 0.805, 0.6472, 0.0997], ["O", 0.9067, 0.612, 0.3078], ["O", 0.6814, 0.8884, 0.7653], ["O", 0.8827, 0.2723, 0.2397], ["O", 0.0281, 0.3788, 0.9743], ["O", 0.2715, 0.8354, 0.1398], ["O", 0.0159, 0.7992, 0.7539], ["O", 0.4816, 0.9411, 0.4442], ["O", 0.7563, 0.9824, 0.5547], ["Si", 0.116, 0.2723, 0.9483], ["Si", 0.2633, 0.5483, 0.6153], ["Si", 0.9475, 0.0825, 0.9798], ["Sn", 0.4712, 0.0709, 0.1159], ["O", 0.9107, 0.8794, 0.4441], ["O", 0.2724, 0.2729, 0.588], ["O", 0.6421, 0.5925, 0.9449], ["O", 0.0416, 0.1672, 0.9491], ["O", 0.7689, 0.3429, 0.0572], ["O", 0.1152, 0.0586, 0.4797], ["O", 0.6725, 0.6516, 0.3806], ["Si", 0.9119, 0.5914, 0.1737], ["Si", 0.1984, 0.036, 0.376], ["O", 0.0499, 0.5329, 0.8313], ["O", 0.1431, 0.676, 0.9438], ["Si", 0.3266, 0.0388, 0.7339], ["O", 0.8886, 0.3141, 0.4515], ["Sn", 0.2926, 0.3124, 0.7465], ["Sn", 0.5577, 0.8798, 0.8939], ["O", 0.3102, 0.0471, 0.077], ["O", 0.3851, 0.3688, 0.8768], ["O", 0.5717, 0.0215, 0.9838], ["O", 0.6369, 0.4437, 0.7767]]}, "run_times": ["r²SCAN and HSE06 on the channel's crystal in our DFT code (8 atoms): 8 s on 16 vCPUs (Intel Xeon).", "melt, quench and vibrations of the glass with PET-MAD, 6 runs (114 atoms): 2,376 to 2,597 s each on 4 vCPUs (AMD EPYC).", "r²SCAN relaxation of the glass in our DFT code, 6 runs (114 atoms): 171 to 1,532 s each on 16 vCPUs (AMD EPYC, Intel Xeon).", "levels of the glass in our DFT code, once with HSE06 and twice with dielectric-dependent PBE0, 6 runs (114 atoms): 334 to 746 s each on 16 vCPUs (AMD EPYC, Intel Xeon).", "melt and quench of the insulator on the channel with PET-MAD, 10 runs (288 atoms): 1,012 to 2,187 s each on 16 vCPUs (AMD EPYC, Intel Xeon).", "r²SCAN relaxation of the stack in our DFT code, 10 runs (384 atoms): 265 to 891 s each on 16 vCPUs (AMD EPYC, Intel Xeon)."]}